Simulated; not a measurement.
{"formula": "Na5AuSe12", "space_group": "P2_1", "property": "electric field gradients and quadrupole couplings", "method": {"name": "r²SCAN+rVV10", "program": "dft", "known_error": "These runs use's own PAW data, which differ from the ground state's."}, "notes": ["The gradients are for atoms at rest. Vzz is the tensor's principal value of largest size. A coupling is the size of eQVzz/h, for the isotope's tabulated quadrupole moment Q (Stone, IAEA, INDC(NDS)-0833, 2021). A site's number counts its element's sites in the structure's order.", "Spin–orbit coupling is left out, which can move the gradients at and beside Au. In our tests it moved some heavy elements' by next to nothing, and Bi's in Bi₂Se₃ by over half."], "caution": "Some of these results are doubtful; see the notes after them.", "structure": {"cell": {"a": 7.142, "b": 16.556, "c": 8.281, "beta": 107.22}, "sites": [["Na", "2a", 0.1224, 0, 0.0967], ["Na", "2a", 0.23, 0.1955, 0.0148], ["Na", "2a", 0.208, 0.7749, 0.3477], ["Na", "2a", 0.2852, 0.5548, 0.5776], ["Na", "2a", 0.3408, 0.3722, 0.2902], ["Au", "2a", 0.2114, 0.7847, 0.8427], ["Se", "2a", 0.003, 0.849, 0.573], ["Se", "2a", 0.0377, 0.6514, 0.7547], ["Se", "2a", 0.0464, 0.5919, 0.227], ["Se", "2a", 0.0933, 0.3553, 0.9405], ["Se", "2a", 0.1516, 0.9759, 0.5502], ["Se", "2a", 0.2323, 0.1793, 0.4845], ["Se", "2a", 0.3152, 0.5872, 0.1163], ["Se", "2a", 0.3548, 0.3891, 0.8313], ["Se", "2a", 0.3915, 0.943, 0.415], ["Se", "2a", 0.3896, 0.9167, 0.9182], ["Se", "2a", 0.4245, 0.7221, 0.1118], ["Se", "2a", 0.4856, 0.2028, 0.36]], "relaxed_in": "r²SCAN+rVV10", "starting_structure": "a measured one from the Crystallography Open Database"}, "values": {"sites": {"Na1": {"Vzz_1e21_V_per_m2": -0.68, "asymmetry": 0.81, "isotope": "23Na", "quadrupole_coupling_size_MHz": 1.7, "highest_NQR_line_MHz": 0.938}, "Na2": {"Vzz_1e21_V_per_m2": -0.59, "asymmetry": 0.54, "isotope": "23Na", "quadrupole_coupling_size_MHz": 1.48, "highest_NQR_line_MHz": 0.775}, "Na3": {"Vzz_1e21_V_per_m2": 0.54, "asymmetry": 0.52, "isotope": "23Na", "quadrupole_coupling_size_MHz": 1.37, "highest_NQR_line_MHz": 0.713}, "Na4": {"Vzz_1e21_V_per_m2": 0.45, "asymmetry": 0.67, "isotope": "23Na", "quadrupole_coupling_size_MHz": 1.12, "highest_NQR_line_MHz": 0.602}, "Na5": {"Vzz_1e21_V_per_m2": -0.85, "asymmetry": 0.46, "isotope": "23Na", "quadrupole_coupling_size_MHz": 2.15, "highest_NQR_line_MHz": 1.11}, "Au": {"Vzz_1e21_V_per_m2": 21.7, "asymmetry": 0.09, "Vzz_axis": "at 89° to its shortest bond (to Se)", "isotope": "197Au", "quadrupole_coupling_size_MHz": 287, "highest_NQR_line_MHz": 144}, "Se1": {"Vzz_1e21_V_per_m2": -46.7, "asymmetry": 0.77}, "Se2": {"Vzz_1e21_V_per_m2": -45.8, "asymmetry": 0.91}, "Se3": {"Vzz_1e21_V_per_m2": 59.5, "asymmetry": 0.09}, "Se4": {"Vzz_1e21_V_per_m2": 63.2, "asymmetry": 0.07}, "Se5": {"Vzz_1e21_V_per_m2": -52.8, "asymmetry": 0.36}, "Se6": {"Vzz_1e21_V_per_m2": -53.1, "asymmetry": 0.41}, "Se7": {"Vzz_1e21_V_per_m2": -53.4, "asymmetry": 0.45}, "Se8": {"Vzz_1e21_V_per_m2": -51.6, "asymmetry": 0.4}, "Se9": {"Vzz_1e21_V_per_m2": 60.2, "asymmetry": 0.03}, "Se10": {"Vzz_1e21_V_per_m2": -50.2, "asymmetry": 0.76}, "Se11": {"Vzz_1e21_V_per_m2": -46.8, "asymmetry": 0.86}, "Se12": {"Vzz_1e21_V_per_m2": 62.3, "asymmetry": 0.08}}}, "ground_state": {"method": "r²SCAN+rVV10", "program": "dft", "energy_above_hull_meV_per_atom": 0, "magnetic_order": "none"}, "notes_on_the_results": {"notes": ["Among the atoms of Au, Vzz lies along 2 different directions.", "By Löwdin's projections in the DFT code, Au's d orbitals hold 9.51 electrons, and dxy + dx²−y² − (dxz + dyz)/2 − dz² is −0.32, with z along the axis of Vzz. These counts move charge from anions to cations, so they compare only between sites with like neighbours, and to about 0.03 electron. A positive imbalance makes Vzz more positive, but uneven p orbitals, which aren't counted, often outweigh it.", "The gradient at Au is less sure than the known error says. Those of linear gold(I) were 11 to 38% too small, and those of square-planar gold(III) up to 1.9 mm/s off, most of all where the measured one is near zero.", "Where the asymmetry is near 1, Vzz's sign and axis say little.", "The remaining notes are on the crystal's structure and ground state.", "At its size, the gap in r²SCAN+rVV10 is typically 20 to 40% too narrow, by our tests, and can be under half the real one."]}, "run_times": {"this_property": ["r²SCAN+rVV10 single point with electric field gradients (36 atoms, 48 k-points): 4.8 min on 4 vCPUs (Intel Xeon).", "r²SCAN+rVV10 single point (36 atoms, 48 k-points): 2.0 min on 16 vCPUs (Intel Xeon).", "Together these used 51 vCPU-minutes."]}}